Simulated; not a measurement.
{"formula": "BaRh2Sb", "space_group": "R-3m", "property": "plasma frequency and Fermi velocity", "method": {"name": "r²SCAN+rVV10", "program": "The DFT code and BoltzTraP2 26.3.1", "known_error": "In our tests on 28 metals, its plasma frequencies missed the measured ones by 13% in the median and were mostly too high, most of all in the magnets Fe and FeSn, at 1.7 and 2.6 times the measured."}, "notes": ["BoltzTraP2 interpolated the bands from 638 irreducible k-points. The sums over the Fermi surface are at 300 K, without spin–orbit coupling. The plasma frequency is Drude's, unscreened. All electrons are taken to have one mean free path λ, which isn't calculated. Correlations that make electrons heavier are left out."], "structure": {"cell": {"a": 4.498, "c": 16.624}, "sites": [["Ba", "3a", 0, 0, 0], ["Rh", "6c", 0, 0, 0.1947], ["Sb", "3b", 0, 0, 0.5]], "relaxed_in": "r²SCAN+rVV10", "starting_structure": "a calculated one from the Alexandria database"}, "values": {"plasma_frequency_eV": 3.54, "rms_fermi_velocity_1e5_m_per_s": 5.33, "resistivity_times_mean_free_path_1e-16_ohm_m2": 22.2, "lowest_plasma_frequency_eV": 1.61, "highest_plasma_frequency_eV": 4.19, "resistivity_times_mean_free_path_along_best_axis_1e-16_ohm_m2": 16.4, "resistivity_times_mean_free_path_along_worst_axis_1e-16_ohm_m2": 75.1}, "ground_state": {"method": "r²SCAN+rVV10", "program": "dft", "energy_above_hull_meV_per_atom": 81, "magnetic_order": "none"}, "notes_on_the_results": {"notes": ["The plasma frequency is 4.19 eV in the ab plane and 1.61 along c, with a root mean square of 3.54. On their own k-mesh, these sums have 0.41 states per eV and atom at the Fermi level.", "The resistivity times λ is 16.4 × 10⁻¹⁶ Ω m² in the ab plane and 75.1 along c, with a harmonic mean of 22.2."]}, "run_times": {"this_property": ["r²SCAN+rVV10 single point with band energies, 2 runs (4 atoms, 675 k-points): 9 s (bands at 98 k-points) and 19 s (bands at 264 k-points) on 4 vCPUs (AMD EPYC).", "r²SCAN+rVV10 single point with band energies, 3 runs (4 atoms, 675 k-points): from 8 s (bands at 320 k-points) to 12 s (bands at 638 k-points) on 16 vCPUs (AMD EPYC), summing to 29 s.", "BoltzTraP2, band interpolation and Boltzmann transport, 3 runs (4 atoms, 2 bands): from 5 s (98 irreducible k-points) to 7 s (638 irreducible k-points) on 4 vCPUs (AMD EPYC), summing to 17 s.", "Together these used 11 vCPU-minutes."]}}